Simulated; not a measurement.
{"formula": "LaPd2Al2", "space_group": "I4/mmm", "property": "plasma frequency and Fermi velocity", "method": {"name": "r²SCAN", "program": "The DFT code and BoltzTraP2 26.3.1", "known_error": "In our tests on 28 metals, its plasma frequencies missed the measured ones by 13% in the median and were mostly too high, most of all in the magnets Fe and FeSn, at 1.7 and 2.6 times the measured."}, "notes": ["BoltzTraP2 interpolated the bands from 525 irreducible k-points. The sums over the Fermi surface are at 300 K, without spin–orbit coupling. The plasma frequency is Drude's, unscreened. All electrons are taken to have one mean free path λ, which isn't calculated. Correlations that make electrons heavier are left out."], "caution": "The crystal's structure or ground state is in some doubt; see the notes after the results.", "values": {"plasma_frequency_eV": 5.64, "rms_fermi_velocity_1e5_m_per_s": 5.89, "resistivity_times_mean_free_path_1e-16_ohm_m2": 9.54, "lowest_plasma_frequency_eV": 3.53, "highest_plasma_frequency_eV": 6.44, "resistivity_times_mean_free_path_along_best_axis_1e-16_ohm_m2": 7.27, "resistivity_times_mean_free_path_along_worst_axis_1e-16_ohm_m2": 25.6}, "structure": {"cell": {"a": 4.222, "c": 11.137}, "sites": [["La", "2a", 0, 0, 0], ["Pd", "4e", 0, 0, 0.3757], ["Al", "4d", 0, 0.5, 0.25]], "relaxed_in": "r²SCAN", "starting_structure": "a calculated one from the Alexandria database"}, "ground_state": {"method": "r²SCAN", "program": "dft", "energy_above_hull_meV_per_atom": 21, "magnetic_order": "none"}, "notes_on_the_results": {"notes": ["The plasma frequency is 6.44 eV in the ab plane and 3.53 along c, with a root mean square of 5.64. On their own k-mesh, these sums have 0.70 states per eV and atom at the Fermi level.", "The resistivity times λ is 7.27 × 10⁻¹⁶ Ω m² in the ab plane and 25.6 along c, with a harmonic mean of 9.54.", "The remaining notes are on the crystal's structure and ground state.", "Another structure of this formula, one from the Materials Project in space group P4/nmm, lies 19 meV per atom below the crystal."]}, "run_times": {"this_property": ["r²SCAN single point with band energies, 4 runs (5 atoms, 512 k-points): from 8 s (bands at 89 k-points) to 15 s (bands at 320 k-points) on 4 vCPUs (AMD EPYC), summing to 46 s.", "r²SCAN single point with band energies (5 atoms, 512 k-points, bands at 525 k-points): 7 s on 16 vCPUs (AMD EPYC).", "BoltzTraP2, band interpolation and Boltzmann transport, 3 runs (5 atoms, 5 bands): from 9 s (89 irreducible k-points) to 11 s (525 irreducible k-points) on 4 vCPUs (AMD EPYC), summing to 29 s.", "Together these used 6.9 vCPU-minutes."]}}